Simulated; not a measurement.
{"formula": "Ba6Pt2PI3", "space_group": "C2/m", "property": "Bader charges", "method": {"name": "r²SCAN+rVV10, with Bader's analysis of the density", "program": "our DFT code", "known_error": "In our tests on over 100 crystals, our DFT code's and VASP's mean charges of an element differed by 0.01 e in the median, and by about 0.3 e at most, in perchlorates, where our DFT code's match a calculation with all the electrons."}, "notes": ["A Bader charge is not an oxidation state: in a salt it's usually smaller, and in an alloy it also counts how the atoms share the space.", "Our own script averages the atoms' charges, and gives any maximum of the density on a bond between two like atoms of a non-metal or metalloid to those atoms.", "Electrons between the atoms, as in an electride, count as an atom's unless the density has a maximum there.", "The values leave out spin–orbit coupling."], "caution": "The crystal's structure or ground state is in some doubt; see the notes after the results.", "values": {"mean_charges_e": {"Ba": 1.29, "Pt": -1.67, "P": -1.86, "I": -0.84}, "mean_basin_volumes_Å3": {"Ba": 29.7, "Pt": 42.8, "P": 42.1, "I": 52.7}}, "structure": {"cell": {"a": 7.996, "b": 13.859, "c": 8.796, "beta": 107.76}, "sites": [["Ba", "4i", 0.268, 0, 0.7989], ["Ba", "8j", 0.2344, 0.1676, 0.2016], ["Pt", "4g", 0, 0.333, 0], ["P", "2a", 0, 0, 0], ["I", "2d", 0, 0.5, 0.5], ["I", "4h", 0, 0.1647, 0.5]], "relaxed_in": "r²SCAN+rVV10", "starting_structure": "a calculated one from the Alexandria database"}, "ground_state": {"method": "r²SCAN+rVV10", "program": "our DFT code", "energy_above_hull_meV_per_atom": 33, "magnetic_order": "ferromagnetic", "kind_of_order_is_decided_in_this_method": false}, "notes_on_the_results": {"notes": ["The remaining notes are on the crystal's structure and ground state.", "DFT often gives a metal weak moments that the real one lacks, so this one's may not be real.", "The moments vanish in a run with spin–orbit coupling, so the magnetic order that is given may exist only without it."]}, "run_times": {"this_property": ["Our DFT code, r²SCAN+rVV10 single point with Bader charges (12 atoms, 200 k-points, spin-polarised): 2.2 min on 16 vCPUs (Intel Xeon)."]}}